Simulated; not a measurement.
{"formula": "HfFeRhSn", "space_group": "F-43m", "property": "magnetic moments under pressure", "method": {"name": "r²SCAN, from cells of slightly less and more volume with the shape and atoms relaxed, at 0 K", "program": "dft", "known_error": "In our tests of r²SCAN on three strongly magnetic metals, the net moment's fall with pressure was within 12% of the measured one in two of them, but three times too small in YFe₂, and in 29 crystals whose d ln m/d ln V was 1 or more, another meta-GGA found no magnetic order in half, and typically differed by a factor of two in the rest."}, "notes": ["The values leave out spin–orbit coupling.", "The remaining notes are on the crystal's structure and ground state.", "r²SCAN puts the magnetic metals Cr, Fe and Co too low in energy beside many of their compounds, so one that has been made can seem unstable, most of all where that element is among its competing phases.", "r²SCAN can give a metal moments that are too large, or that the real one lacks, and can choose the wrong order."], "caution": "The crystal's structure or ground state is in some doubt; see the notes after the results.", "structure": {"cell": {"a": 6.376}, "sites": [["Hf", "4a", 0, 0, 0], ["Fe", "4c", 0.25, 0.25, 0.25], ["Rh", "4d", 0.75, 0.75, 0.75], ["Sn", "4b", 0.5, 0.5, 0.5]], "relaxed_in": "r²SCAN", "starting_structure": "a calculated one from the Open Quantum Materials Database"}, "values": {"log_moment_slope_with_log_volume": 1.7, "hydrostatic_bulk_modulus_GPa": 165}, "ground_state": {"method": "r²SCAN", "program": "dft", "energy_above_hull_meV_per_atom": 76, "magnetic_order": "antiferromagnetic"}, "notes_on_the_results": {"notes": ["With 2% less and more volume (steps of 0.02 in ln V), and the shape and atoms relaxed, in the same magnetic order, the pressure changes by +3.46 and −3.14 GPa, which is a bulk modulus of 165 GPa.", "The integral of the spin density's size, which is 0.67 μB per atom, changes by −3.42% when squeezed and by +3.39% when stretched, so d ln m/d ln V is 1.70.", "The remaining notes are on the crystal's structure and ground state.", "In its magnetic order, a distortion strains the crystal by up to 0.2%, which is averaged out in the structure that is given."]}, "run_times": {"this_property": ["r²SCAN relaxation in a fixed cell, 5 runs (8 atoms, 640 k-points, spin-polarised, 1 step): 14 to 39 s each on 16 vCPUs, summing to 2.2 min."]}}